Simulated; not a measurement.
{"material": "Al₀.₀₆₂₅Ga₀.₉₃₇₅As/MgS₀.₈₁₂₅Se₀.₁₈₇₅ on In₀.₅Al₀.₅P(110)", "family": "junctions between semiconductors of different families", "design": {"substrate": "In0.5Al0.5P", "face": "110", "first": "Al0.0625Ga0.9375As", "second": "MgS0.8125Se0.1875"}, "junction": "Al₀.₀₆₂₅Ga₀.₉₃₇₅As/MgS₀.₈₁₂₅Se₀.₁₈₇₅ on In₀.₅Al₀.₅P(110)", "substrate": "In0.5Al0.5P", "face": "110", "method": "VASP. Each layer is strained to the substrate's lattice and relaxed in r²SCAN+rVV10. Its band edges are HSE06's, plus the shift that spin–orbit coupling gives the valence edge in r²SCAN. A superlattice of the two, relaxed in r²SCAN, lines them up. An alloy's conduction edge is the centre of its lowest unfolded valley. Its valence edge comes from the centre of its cell's three top levels, split again by the standard three-band formula, with its parents' calculated splitting under this strain and the cell's own strength of spin–orbit coupling.", "check_against_measurements": {"summary": "Against 14 measured junctions between families, the barrier for holes missed by 0.38 eV on average and by up to 0.75. Ten have germanium or its tin alloy as one side, six of them from one laboratory, and all ten steps came out too large in size. Only two join a III–V to a II–VI, and both came out about 0.2 eV too small. The other two, with silicon and copper chloride, came out 0.6 eV too small, and silicon-rich layers were left out of these rules after that was seen. Ten were measured on (001), where the offset depends on the interface's make-up, and all were calculated on (110). Barriers for electrons missed by 0.34 on average, their changes were no better than predicting none, and the gaps weren't scored.", "properties": {"barrier for holes": {"bar": "missed, with values 0.38 eV off on average against a bar of 0.34, though its error in a change is 0.17 where predicting no change has 0.49", "least_change_taken_as_resolved": "0.65 eV"}}, "failed": {"barrier for electrons": "an error in a change of 0.34 eV, against a bar of 0.17 and 0.33 for predicting no change"}}, "limits": "The atoms are at rest and the interfaces abrupt. Each layer is taken as coherent and uniform, whether or not it could be grown so. This method's gaps are mostly too small, by up to about 0.3 eV in cubic III–V compounds, 0.5 in cubic II–VI ones and 0.9 in ZnO, so it can close a narrow gap that is really open. Real interfaces between families mix and dope each other, which is left out. Against the centre of the top levels in cells of 256 atoms, in r²SCAN without spin–orbit coupling, an alloy's valence edge was mostly within 0.04 eV, but up to 0.12 too low in alloys of very unlike anions, whose highest, partly localised level lay up to 0.18 above it. The small cell also mixes the valleys, so the conduction edge can lie 0.3 eV above the cell's lowest level, and is then uncertain by about 0.1.", "definition": "A barrier is the step in energy that a carrier meets in passing from the first layer into the second, as the mean of the superlattice's two interfaces. For electrons it is the second layer's conduction edge less the first's, and for holes the first layer's valence edge less the second's.", "barriers_eV": {"HSE06": {"electrons": 0.438, "holes": 2.337}, "HSE06 with spin–orbit coupling": {"electrons": 0.438, "holes": 2.362}}, "alignment_as_calculated": "of type I, with both carriers in the first layer, though its smaller barrier is near enough to zero for the method's error to change the type", "first_layer": {"material": "Al0.0625Ga0.9375As", "cell": "one special quasirandom structure of 32 atoms", "unstrained_a_by_Vegards_law_A": 5.652, "mean_strain_in_plane_percent": 0.39, "strain_along_growth_axis_percent": -0.24, "mean_tensile_stress_in_plane_GPa": 0.6, "mean_bond_lengths_A": {"Al–As": 2.45, "Ga–As": 2.452}, "band_gap_eV": {"HSE06": 1.405, "HSE06 with spin–orbit coupling": 1.311}, "HSE06_valleys_above_conduction_edge_eV": {"Γ": [0.0], "L": [0.32, 0.32, 0.38, 0.38], "Δ": [0.6, 0.6, 0.62], "X": [0.63, 0.63, 0.64]}, "splitting_of_top_two_valence_bands_from_its_parents_under_this_strain_eV": 0.029, "small_cells_own_highest_level_above_the_valence_edge_eV": 0.003, "structure_before_relaxing": {"cell_A": [[8.024, 0.0, 0.0], [0.0, 11.348, 0.0], [0.0, 0.0, 7.975]], "symbols": ["Al", "As", "Ga", "As", "Ga", "As", "Ga", "As", "Ga", "As", "Ga", "As", "Ga", "As", "Ga", "As", "Ga", "As", "Ga", "As", "Ga", "As", "Ga", "As", "Ga", "As", "Ga", "As", "Ga", "As", "Ga", "As"], "positions_A": [[0.0, 0.0, 0.997], [0.0, 1.418, 2.99], [2.006, 2.837, 2.99], [2.006, 4.256, 0.997], [0.0, 0.0, 4.984], [0.0, 1.418, 6.978], [2.006, 2.837, 6.978], [2.006, 4.256, 4.984], [0.0, 5.674, 0.997], [0.0, 7.092, 2.99], [2.006, 8.511, 2.99], [2.006, 9.93, 0.997], [0.0, 5.674, 4.984], [0.0, 7.092, 6.978], [2.006, 8.511, 6.978], [2.006, 9.93, 4.984], [4.012, 0.0, 0.997], [4.012, 1.418, 2.99], [6.018, 2.837, 2.99], [6.018, 4.256, 0.997], [4.012, 0.0, 4.984], [4.012, 1.418, 6.978], [6.018, 2.837, 6.978], [6.018, 4.256, 4.984], [4.012, 5.674, 0.997], [4.012, 7.092, 2.99], [6.018, 8.511, 2.99], [6.018, 9.93, 0.997], [4.012, 5.674, 4.984], [4.012, 7.092, 6.978], [6.018, 8.511, 6.978], [6.018, 9.93, 4.984]]}, "structure_after_relaxing": {"cell_A": [[8.024, 0.0, 0.0], [0.0, 11.348, 0.0], [0.0, 0.0, 7.974]], "symbols": ["Al", "As", "Ga", "As", "Ga", "As", "Ga", "As", "Ga", "As", "Ga", "As", "Ga", "As", "Ga", "As", "Ga", "As", "Ga", "As", "Ga", "As", "Ga", "As", "Ga", "As", "Ga", "As", "Ga", "As", "Ga", "As"], "positions_A": [[-0.0, -0.003, 0.997], [-0.0, 1.422, 2.988], [2.006, 2.836, 2.993], [2.006, 4.258, 0.997], [-0.0, 0.001, 4.984], [0.0, 1.422, 6.979], [2.006, 2.836, 6.975], [2.008, 4.26, 4.984], [-0.0, 5.671, 0.997], [0.0, 7.095, 2.99], [2.008, 8.507, 2.99], [2.004, 9.932, 0.997], [0.0, 5.671, 4.984], [0.0, 7.095, 6.977], [2.008, 8.507, 6.977], [2.006, 9.932, 4.984], [4.012, -0.006, 0.997], [4.012, 1.421, 2.99], [6.018, 2.836, 2.993], [6.018, 4.258, 0.997], [4.012, -0.003, 4.984], [4.012, 1.421, 6.977], [6.018, 2.836, 6.975], [6.017, 4.26, 4.984], [4.012, 5.671, 0.997], [4.012, 7.093, 2.991], [6.016, 8.507, 2.99], [6.02, 9.932, 0.997], [4.012, 5.672, 4.984], [4.012, 7.093, 6.976], [6.016, 8.507, 6.977], [6.018, 9.932, 4.984]]}}, "second_layer": {"material": "MgS0.8125Se0.1875", "cell": "one special quasirandom structure of 32 atoms", "unstrained_a_by_Vegards_law_A": 5.701, "mean_strain_in_plane_percent": -0.47, "strain_along_growth_axis_percent": 0.55, "mean_tensile_stress_in_plane_GPa": -0.4, "mean_bond_lengths_A": {"Mg–S": 2.449, "Mg–Se": 2.542}, "band_gap_eV": {"HSE06": 4.18, "HSE06 with spin–orbit coupling": 4.111}, "HSE06_valleys_above_conduction_edge_eV": {"Γ": [0.0], "X": [0.38, 0.38, 0.37], "Δ": [0.58, 0.58, 0.58], "L": [1.75, 1.75, 1.7, 1.7]}, "splitting_of_top_two_valence_bands_from_its_parents_under_this_strain_eV": 0.034, "small_cells_own_highest_level_above_the_valence_edge_eV": 0.14, "structure_before_relaxing": {"cell_A": [[8.024, 0.0, 0.0], [0.0, 11.348, 0.0], [0.0, 0.0, 8.085]], "symbols": ["Mg", "S", "Mg", "S", "Mg", "S", "Mg", "S", "Mg", "S", "Mg", "S", "Mg", "S", "Mg", "Se", "Mg", "S", "Mg", "S", "Mg", "S", "Mg", "Se", "Mg", "S", "Mg", "S", "Mg", "S", "Mg", "Se"], "positions_A": [[0.0, 0.0, 1.011], [0.0, 1.418, 3.032], [2.006, 2.837, 3.032], [2.006, 4.256, 1.011], [0.0, 0.0, 5.053], [0.0, 1.418, 7.075], [2.006, 2.837, 7.075], [2.006, 4.256, 5.053], [0.0, 5.674, 1.011], [0.0, 7.092, 3.032], [2.006, 8.511, 3.032], [2.006, 9.93, 1.011], [0.0, 5.674, 5.053], [0.0, 7.092, 7.075], [2.006, 8.511, 7.075], [2.006, 9.93, 5.053], [4.012, 0.0, 1.011], [4.012, 1.418, 3.032], [6.018, 2.837, 3.032], [6.018, 4.256, 1.011], [4.012, 0.0, 5.053], [4.012, 1.418, 7.075], [6.018, 2.837, 7.075], [6.018, 4.256, 5.053], [4.012, 5.674, 1.011], [4.012, 7.092, 3.032], [6.018, 8.511, 3.032], [6.018, 9.93, 1.011], [4.012, 5.674, 5.053], [4.012, 7.092, 7.075], [6.018, 8.511, 7.075], [6.018, 9.93, 5.053]]}, "structure_after_relaxing": {"cell_A": [[8.024, 0.0, 0.0], [0.0, 11.348, 0.0], [0.0, 0.0, 8.107]], "symbols": ["Mg", "S", "Mg", "S", "Mg", "S", "Mg", "S", "Mg", "S", "Mg", "S", "Mg", "S", "Mg", "Se", "Mg", "S", "Mg", "S", "Mg", "S", "Mg", "Se", "Mg", "S", "Mg", "S", "Mg", "S", "Mg", "Se"], "positions_A": [[0.005, -0.02, 1.032], [0.015, 1.434, 3.01], [2.006, 2.863, 3.027], [2.006, 4.253, 1.013], [0.001, 0.131, 5.079], [0.015, 1.431, 7.149], [2.006, 2.863, 7.108], [2.006, 4.245, 5.065], [0.001, 5.645, 0.999], [0.007, 7.068, 2.996], [2.006, 8.476, 2.971], [2.006, 9.923, 1.015], [0.057, 5.727, 5.045], [0.007, 7.065, 7.111], [2.006, 8.475, 7.163], [2.006, 9.923, 5.067], [4.008, -0.02, 1.033], [3.997, 1.434, 3.01], [6.018, 2.804, 2.969], [6.018, 4.253, 1.013], [4.011, 0.13, 5.08], [3.997, 1.431, 7.149], [6.018, 2.803, 7.165], [6.018, 4.242, 5.066], [4.012, 5.646, 0.999], [4.005, 7.069, 2.995], [6.018, 8.47, 2.986], [6.018, 9.922, 1.018], [3.955, 5.727, 5.044], [4.005, 7.065, 7.109], [6.018, 8.469, 7.155], [6.018, 9.93, 5.071]]}}, "superlattice_before_relaxing": {"cell_A": [[8.024, 0.0, 0.0], [0.0, 11.348, 0.0], [0.0, 0.0, 32.162]], "symbols": ["Al", "As", "Ga", "As", "Ga", "As", "Ga", "As", "Ga", "As", "Ga", "As", "Ga", "As", "Ga", "As", "Ga", "As", "Ga", "As", "Ga", "As", "Ga", "As", "Ga", "As", "Ga", "As", "Ga", "As", "Ga", "As", "Al", "As", "Ga", "As", "Ga", "As", "Ga", "As", "Ga", "As", "Ga", "As", "Ga", "As", "Ga", "As", "Ga", "As", "Ga", "As", "Ga", "As", "Ga", "As", "Ga", "As", "Ga", "As", "Ga", "As", "Ga", "As", "Mg", "S", "Mg", "S", "Mg", "S", "Mg", "S", "Mg", "S", "Mg", "S", "Mg", "S", "Mg", "Se", "Mg", "S", "Mg", "S", "Mg", "S", "Mg", "Se", "Mg", "S", "Mg", "S", "Mg", "S", "Mg", "Se", "Mg", "S", "Mg", "S", "Mg", "S", "Mg", "S", "Mg", "S", "Mg", "S", "Mg", "S", "Mg", "Se", "Mg", "S", "Mg", "S", "Mg", "S", "Mg", "Se", "Mg", "S", "Mg", "S", "Mg", "S", "Mg", "Se"], "positions_A": [[8.024, 11.345, 0.997], [0.0, 1.422, 2.988], [2.006, 2.836, 2.993], [2.006, 4.258, 0.997], [0.0, 0.001, 4.984], [0.0, 1.422, 6.979], [2.006, 2.836, 6.975], [2.008, 4.26, 4.984], [0.0, 5.671, 0.997], [0.0, 7.095, 2.99], [2.008, 8.507, 2.99], [2.004, 9.932, 0.997], [0.0, 5.671, 4.984], [0.0, 7.095, 6.977], [2.008, 8.507, 6.977], [2.006, 9.932, 4.984], [4.012, 11.342, 0.997], [4.012, 1.421, 2.99], [6.018, 2.836, 2.993], [6.018, 4.258, 0.997], [4.012, 11.345, 4.984], [4.012, 1.421, 6.977], [6.018, 2.836, 6.975], [6.017, 4.26, 4.984], [4.012, 5.671, 0.997], [4.012, 7.093, 2.991], [6.016, 8.507, 2.99], [6.02, 9.932, 0.997], [4.012, 5.672, 4.984], [4.012, 7.093, 6.976], [6.016, 8.507, 6.977], [6.018, 9.932, 4.984], [8.024, 11.345, 8.97], [0.0, 1.422, 10.962], [2.006, 2.836, 10.966], [2.006, 4.258, 8.97], [0.0, 0.001, 12.957], [0.0, 1.422, 14.953], [2.006, 2.836, 14.948], [2.008, 4.26, 12.957], [0.0, 5.671, 8.97], [0.0, 7.095, 10.964], [2.008, 8.507, 10.964], [2.004, 9.932, 8.97], [0.0, 5.671, 12.957], [0.0, 7.095, 14.951], [2.008, 8.507, 14.951], [2.006, 9.932, 12.957], [4.012, 11.342, 8.97], [4.012, 1.421, 10.964], [6.018, 2.836, 10.966], [6.018, 4.258, 8.97], [4.012, 11.345, 12.957], [4.012, 1.421, 14.951], [6.018, 2.836, 14.948], [6.017, 4.26, 12.957], [4.012, 5.671, 8.97], [4.012, 7.093, 10.965], [6.016, 8.507, 10.964], [6.02, 9.932, 8.97], [4.012, 5.672, 12.957], [4.012, 7.093, 14.95], [6.016, 8.507, 14.951], [6.018, 9.932, 12.957], [0.005, 11.328, 16.98], [0.015, 1.434, 18.957], [2.006, 2.863, 18.974], [2.006, 4.253, 16.961], [0.001, 0.131, 21.027], [0.015, 1.431, 23.096], [2.006, 2.863, 23.056], [2.006, 4.245, 21.013], [0.001, 5.645, 16.947], [0.007, 7.068, 18.944], [2.006, 8.476, 18.918], [2.006, 9.923, 16.962], [0.057, 5.727, 20.993], [0.007, 7.065, 23.058], [2.006, 8.475, 23.11], [2.006, 9.923, 21.015], [4.008, 11.328, 16.98], [3.997, 1.434, 18.958], [6.018, 2.804, 18.917], [6.018, 4.253, 16.96], [4.011, 0.13, 21.027], [3.997, 1.431, 23.097], [6.018, 2.803, 23.113], [6.018, 4.242, 21.013], [4.012, 5.646, 16.946], [4.005, 7.069, 18.943], [6.018, 8.47, 18.934], [6.018, 9.922, 16.966], [3.955, 5.727, 20.991], [4.005, 7.065, 23.057], [6.018, 8.469, 23.103], [6.018, 9.93, 21.019], [0.005, 11.328, 25.087], [0.015, 1.434, 27.064], [2.006, 2.863, 27.082], [2.006, 4.253, 25.068], [0.001, 0.131, 29.134], [0.015, 1.431, 31.204], [2.006, 2.863, 31.163], [2.006, 4.245, 29.12], [0.001, 5.645, 25.054], [0.007, 7.068, 27.051], [2.006, 8.476, 27.025], [2.006, 9.923, 25.069], [0.057, 5.727, 29.1], [0.007, 7.065, 31.165], [2.006, 8.475, 31.217], [2.006, 9.923, 29.122], [4.008, 11.328, 25.087], [3.997, 1.434, 27.065], [6.018, 2.804, 27.024], [6.018, 4.253, 25.067], [4.011, 0.13, 29.135], [3.997, 1.431, 31.204], [6.018, 2.803, 31.22], [6.018, 4.242, 29.12], [4.012, 5.646, 25.053], [4.005, 7.069, 27.05], [6.018, 8.47, 27.041], [6.018, 9.922, 25.073], [3.955, 5.727, 29.098], [4.005, 7.065, 31.164], [6.018, 8.469, 31.21], [6.018, 9.93, 29.126]]}, "superlattice_after_relaxing": {"cell_A": [[8.024, 0.0, 0.0], [0.0, 11.348, 0.0], [0.0, 0.0, 32.162]], "symbols": ["Al", "As", "Ga", "As", "Ga", "As", "Ga", "As", "Ga", "As", "Ga", "As", "Ga", "As", "Ga", "As", "Ga", "As", "Ga", "As", "Ga", "As", "Ga", "As", "Ga", "As", "Ga", "As", "Ga", "As", "Ga", "As", "Al", "As", "Ga", "As", "Ga", "As", "Ga", "As", "Ga", "As", "Ga", "As", "Ga", "As", "Ga", "As", "Ga", "As", "Ga", "As", "Ga", "As", "Ga", "As", "Ga", "As", "Ga", "As", "Ga", "As", "Ga", "As", "Mg", "S", "Mg", "S", "Mg", "S", "Mg", "S", "Mg", "S", "Mg", "S", "Mg", "S", "Mg", "Se", "Mg", "S", "Mg", "S", "Mg", "S", "Mg", "Se", "Mg", "S", "Mg", "S", "Mg", "S", "Mg", "Se", "Mg", "S", "Mg", "S", "Mg", "S", "Mg", "S", "Mg", "S", "Mg", "S", "Mg", "S", "Mg", "Se", "Mg", "S", "Mg", "S", "Mg", "S", "Mg", "Se", "Mg", "S", "Mg", "S", "Mg", "S", "Mg", "Se"], "positions_A": [[8.029, 11.44, 1.004], [-0.002, 1.582, 2.956], [2.004, 3.0, 2.996], [2.006, 4.355, 0.973], [-0.0, 0.161, 4.964], [0.0, 1.577, 6.971], [2.006, 2.995, 6.992], [2.008, 4.415, 4.994], [0.003, 5.727, 1.068], [-0.001, 7.267, 2.972], [2.005, 8.69, 2.999], [1.995, 10.046, 0.979], [0.0, 5.831, 4.971], [0.0, 7.252, 6.973], [2.007, 8.667, 6.996], [2.005, 10.09, 5.003], [4.01, 11.397, 1.053], [4.014, 1.584, 2.968], [6.021, 3.007, 3.01], [6.018, 4.362, 0.992], [4.012, 11.504, 4.972], [4.012, 1.579, 6.973], [6.019, 2.994, 6.996], [6.016, 4.417, 5.005], [4.009, 5.728, 1.07], [4.013, 7.271, 2.972], [6.02, 8.695, 2.989], [6.031, 10.046, 0.962], [4.012, 5.834, 4.97], [4.012, 7.252, 6.972], [6.017, 8.666, 6.995], [6.019, 10.09, 5.0], [8.024, 11.505, 8.971], [0.0, 1.577, 10.967], [2.007, 2.994, 10.994], [2.006, 4.415, 8.992], [0.001, 0.173, 12.975], [-0.002, 1.51, 15.009], [2.006, 2.883, 14.905], [2.006, 4.421, 12.998], [0.0, 5.829, 8.969], [0.0, 7.248, 10.968], [2.008, 8.664, 10.986], [2.004, 10.09, 8.991], [0.0, 5.844, 12.974], [-0.001, 7.192, 15.002], [2.006, 8.565, 14.884], [2.006, 10.099, 12.982], [4.012, 11.501, 8.97], [4.012, 1.576, 10.968], [6.018, 2.993, 10.988], [6.018, 4.416, 8.991], [4.012, 11.519, 12.974], [4.014, 1.51, 15.007], [6.018, 2.886, 14.884], [6.018, 4.424, 12.984], [4.012, 5.829, 8.969], [4.012, 7.246, 10.969], [6.016, 8.663, 10.988], [6.02, 10.09, 8.991], [4.012, 5.844, 12.976], [4.013, 7.193, 15.003], [6.018, 8.57, 14.894], [6.018, 10.099, 12.986], [0.003, 11.222, 17.015], [0.015, 1.296, 19.007], [2.006, 2.712, 18.981], [2.006, 4.121, 16.961], [-0.0, -0.034, 21.044], [0.014, 1.291, 23.091], [2.006, 2.716, 23.039], [2.006, 4.104, 21.013], [0.002, 5.539, 16.992], [0.01, 6.918, 19.007], [2.006, 8.313, 18.892], [2.006, 9.798, 16.938], [0.058, 5.577, 21.042], [0.008, 6.928, 23.082], [2.006, 8.334, 23.088], [2.006, 9.77, 20.987], [4.009, 11.222, 17.013], [3.997, 1.296, 19.006], [6.018, 2.651, 18.893], [6.018, 4.125, 16.93], [4.012, -0.035, 21.042], [3.998, 1.291, 23.089], [6.018, 2.662, 23.089], [6.018, 4.099, 20.992], [4.01, 5.54, 16.992], [4.001, 6.918, 19.007], [6.018, 8.294, 18.909], [6.018, 9.796, 16.956], [3.954, 5.577, 21.042], [4.004, 6.928, 23.082], [6.018, 8.321, 23.083], [6.018, 9.77, 20.991], [0.007, 11.189, 25.068], [0.014, 1.283, 27.057], [2.007, 2.709, 27.043], [2.006, 4.109, 25.045], [-0.0, -0.054, 29.105], [0.015, 1.308, 31.176], [2.017, 2.767, 31.106], [2.005, 4.104, 29.054], [0.002, 5.501, 25.065], [0.008, 6.918, 27.059], [2.006, 8.321, 26.986], [2.006, 9.784, 25.042], [0.058, 5.572, 29.111], [0.01, 6.944, 31.167], [2.01, 8.368, 31.195], [2.007, 9.766, 29.068], [4.006, 11.189, 25.066], [3.998, 1.283, 27.051], [6.018, 2.653, 26.989], [6.018, 4.111, 25.043], [4.012, -0.046, 29.107], [3.996, 1.308, 31.164], [6.007, 2.704, 31.191], [6.02, 4.097, 29.07], [4.01, 5.5, 25.065], [4.004, 6.917, 27.059], [6.018, 8.31, 26.991], [6.018, 9.783, 25.042], [3.955, 5.569, 29.11], [4.003, 6.939, 31.166], [6.015, 8.35, 31.18], [6.017, 9.767, 29.064]]}, "run_times": ["r²SCAN+rVV10 relaxation of a strained layer in VASP, 2 runs (32 atoms): 1,058 to 2,914 s each on 16 vCPUs (AMD EPYC).", "r²SCAN and HSE06 levels of a strained layer in VASP, 2 runs (32 atoms): 996 to 1,898 s each on 16 vCPUs (AMD EPYC).", "r²SCAN levels of a strained layer, without and with spin–orbit coupling, in VASP, 2 runs (32 atoms): 383 to 670 s each on 16 vCPUs (AMD EPYC).", "r²SCAN relaxation of the superlattice in VASP (128 atoms): 2,369 s on 60 vCPUs (AMD EPYC)."]}